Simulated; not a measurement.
{"formula": "Cs2HgSe2", "space_group": "Pbam", "property": "relaxed structure and ground state", "method": {"name": "PBE+D3", "program": "dft", "in_general": "The crystal is relaxed with density functional theory in a plane-wave PAW code, using PBE+D3, with spin. That is PBE, a GGA functional, with the D3(BJ) correction for dispersion forces. DFT starts from a learned potential's guess (PET-MAD or PET-OMat) where that lies near the starting structure, and from the starting structure too where the guess goes far. A few collinear magnetic orders are tried wherever a moment survives, and the relaxation keeps the starting symmetry unless such an order lowers it. All this is at 0 K, for perfectly ordered crystals, without zero-point energy, spin–orbit coupling or a Hubbard U."}, "values": {"volume_Å3_per_atom": 40.66, "density_g_per_cm3": 5.1, "formation_energy_eV_per_atom": -0.879, "band_gap_eV": 1.89, "least_direct_gap_eV": 1.92, "magnetic_order": "none"}, "structure": {"cell": {"a": 8.258, "b": 10.359, "c": 4.753}, "sites": [["Cs", "4g", 0.1094, 0.3325, 0], ["Hg", "2b", 0, 0, 0.5], ["Se", "4h", 0.2281, 0.5948, 0.5]], "relaxed_in": "PBE+D3", "starting_structure": "a measured one from the Crystallography Open Database", "before_relaxation": {"space_group": "Pbam", "cell": {"a": 8.185, "b": 10.33, "c": 4.711}, "sites": [["Cs", "4g", 0.1078, 0.3331, 0], ["Hg", "2b", 0, 0, 0.5], ["Se", "4h", 0.2302, 0.5944, 0.5]]}}, "measured": ["Measured at 100 K: a = 8.185 Å, b = 10.330 Å and c = 4.711 Å (Donsbach and Dehnen, Inorganic Chemistry Frontiers, 2016; COD 4349600). The relaxed volume is 2.1% larger. In the measured cell, the relaxed fractional coordinates put every atom within 0.02 Å of its measured place."], "notes_on_the_results": {"notes": ["Relaxed Cs₂HgSe₂: space group Pbam, 10 atoms in the primitive cell, 40.66 Å³ per atom, 5.10 g/cm³", "Neighbours: Cs has 6 Se (2 at 3.68 and 4 at 3.74 Å) [distorted CsSe₆ trigonal prism]. Hg has 2 Se at 2.45 Å (180° apart). Se has 1 Hg at 2.45 Å and 6 Cs (2 at 3.68 and 4 at 3.74 Å). The shortest Cs–Cs distance is 3.91 Å.", "Formation energy: −0.879 eV per atom, from bcc Cs (space group Im-3m), bcc Hg (space group Im-3m; PBE+D3 puts this form 10 meV per atom lower than α-Hg) and trigonal Se (space group P3_121).", "Magnetism: no moments survive from a start with parallel spins.", "Band gap (PBE+D3): 1.89 eV, indirect, from a point near k = (0.39, 0, 0) to Γ. At their nearest, the two edges' k-points lie 0.30 Å⁻¹ apart. The least direct gap is 1.92 eV, at Γ. Here k is in the reciprocal axes of the conventional cell."]}, "run_times": {"this_calculation": ["PBE+D3 single point (10 atoms, 45 k-points, spin-polarised): 12 s on 4 vCPUs (AMD EPYC).", "PBE+D3 relaxation, 2 runs (10 atoms): 13 s (45 k-points, 6 steps) and 16 s (96 k-points, 2 steps) on 4 vCPUs (AMD EPYC).", "PBE+D3 single point with band energies, 3 runs (10 atoms, 45 k-points): from 7 s (bands at 8 k-points) to 18 s (bands at 52 k-points) on 4 vCPUs (AMD EPYC), summing to 34 s.", "s-dftd3, D3 dispersion energies at several volumes (10 atoms): 2 s on 4 vCPUs (AMD EPYC).", "Together these used 5.1 vCPU-minutes."]}}